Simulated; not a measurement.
{"formula": "MgZrNi2Sb2", "space_group": "I-42d", "property": "phonon spectrum", "method": {"name": "harmonic phonons by finite displacements in r²SCAN", "program": "The DFT code for the forces and phonopy 4.13 for the interpolation, with our own scripts for the force constants and sums", "known_error": "In our tests of r²SCAN on insulators without moments, the highest optical frequency at Γ, without any longitudinal shift, was typically 1.3% from the measured one (91 crystals) and the entropy at 298 K 1.2% (62), with nine in ten within about 6 and 4%, but one soft polar mode was 30% too low."}, "notes": ["The force constants are from frozen waves at 4 distinct wavevectors, on a superlattice that is at least 12 Å across.", "The LO–TO splitting is from Born charges and ε∞ found by perturbation theory with r²SCAN.", "The optical frequencies at Γ are without the shift of the longitudinal modes.", "The sums over the modes are given whether or not the crystal survives to each temperature, and leave out anharmonicity and thermal expansion.", "An instability between the calculated wavevectors could be missed, as could a weak one to a uniform strain.", "The Debye temperature is that of a Debye spectrum with the same mean frequency, and can lie far from the usual one, which rests on the sound waves.", "The dispersion's lines are in the reciprocal axes of the conventional cell, and run from Γ up to the wave that doubles the primitive cell. A point with * is interpolated, which is least sure for the lowest branches, and can make a real mode imaginary. At ζ = 0 the longitudinal modes have their shift for that direction.", "Wavevectors q are in the reciprocal axes of the conventional cell.", "The values leave out spin–orbit coupling."], "caution": "The crystal's structure or ground state is in some doubt; see the notes after the results.", "values": {"has_imaginary_modes": false, "highest_frequency_cm-1": 267, "optical_frequencies_at_gamma_cm-1": [110, 110, 115, 115, 115, 123, 123, 143, 143, 166, 166, 169, 169, 175, 178, 196, 201, 201, 206, 213, 214, 219, 220, 230, 230, 238, 238, 244, 244, 249, 249, 250, 259], "highest_longitudinal_frequency_at_gamma_cm-1": 267, "frequencies_at_zone_boundary_cm-1": {"q = (0, 0, 1)": [74, 74, 78, 78, 115, 115, 116, 116, 116, 116, 133, 133, 162, 162, 167, 167, 183, 183, 189, 189, 190, 190, 212, 212, 234, 234, 236, 236, 238, 238, 246, 246, 248, 248, 264, 264], "q = (1/2, 0, 1/2)": [81, 85, 88, 98, 110, 113, 124, 126, 130, 131, 146, 150, 158, 161, 173, 180, 182, 186, 187, 190, 195, 198, 201, 214, 215, 223, 228, 229, 235, 240, 243, 249, 249, 251, 260, 265], "q = (1/2, 1/2, 0)": [98, 98, 102, 102, 112, 112, 121, 121, 144, 144, 159, 159, 167, 167, 170, 170, 176, 176, 194, 194, 200, 200, 208, 208, 220, 220, 225, 225, 232, 232, 243, 243, 247, 247, 263, 263]}, "dispersion_cm-1": {"(ζ, 0, 0)": {"ζ = 0": [0, 0, 0, 110, 110, 115, 115, 116, 123, 123, 143, 143, 166, 167, 169, 169, 175, 178, 196, 201, 203, 206, 213, 214, 219, 219, 230, 237, 238, 240, 244, 248, 249, 250, 259, 262], "ζ = 1/2*": [75, 76, 101, 102, 110, 112, 113, 122, 131, 140, 151, 151, 158, 167, 167, 177, 183, 184, 187, 192, 193, 200, 201, 214, 215, 224, 226, 228, 235, 241, 242, 249, 250, 257, 257, 263], "ζ = 1": [74, 74, 78, 78, 115, 115, 116, 116, 116, 116, 133, 133, 162, 162, 167, 167, 183, 183, 189, 189, 190, 190, 212, 212, 234, 234, 236, 236, 238, 238, 246, 246, 248, 248, 264, 264]}, "(ζ, ζ, 0)": {"ζ = 0": [0, 0, 0, 110, 110, 115, 115, 116, 123, 123, 143, 143, 166, 167, 169, 169, 175, 178, 196, 201, 203, 206, 213, 214, 219, 219, 230, 237, 238, 240, 244, 248, 249, 250, 259, 262], "ζ = 1/4*": [57, 61, 96, 115, 115, 117, 120, 121, 132, 133, 136, 138, 159, 165, 168, 179, 180, 185, 194, 196, 199, 204, 210, 212, 221, 223, 225, 231, 231, 238, 244, 246, 248, 253, 260, 260], "ζ = 1/2": [98, 98, 102, 102, 112, 112, 121, 121, 144, 144, 159, 159, 167, 167, 170, 170, 176, 176, 194, 194, 200, 200, 208, 208, 220, 220, 225, 225, 232, 232, 243, 243, 247, 247, 263, 263]}, "(0, 0, ζ)": {"ζ = 0": [0, 0, 0, 110, 110, 115, 115, 115, 123, 123, 143, 143, 166, 166, 169, 169, 178, 178, 196, 201, 201, 206, 213, 214, 219, 228, 230, 230, 238, 238, 244, 244, 249, 249, 259, 267], "ζ = 1/2*": [41, 41, 73, 103, 103, 112, 112, 119, 119, 128, 131, 133, 167, 167, 169, 171, 177, 177, 194, 194, 198, 198, 211, 212, 231, 232, 232, 235, 237, 237, 245, 245, 249, 249, 261, 266], "ζ = 1": [74, 74, 78, 78, 115, 115, 116, 116, 116, 116, 133, 133, 162, 162, 167, 167, 183, 183, 189, 189, 190, 190, 212, 212, 234, 234, 236, 236, 238, 238, 246, 246, 248, 248, 264, 264]}}, "density_of_states": {"bin_width_cm-1": 20, "percent_of_modes": [0, 0, 1, 2, 4, 12, 10, 4, 12, 13, 8, 15, 13, 5]}, "mean_frequency_cm-1": 180, "mean_frequency_by_element_cm-1": {"Mg": 230, "Zr": 183, "Ni": 189, "Sb": 144}, "debye_temperature_of_the_mean_frequency_K": 345, "widest_gap_cm-1": 0, "zero_point_energy_meV_per_atom": 33.5, "vibrational_free_energy_meV_per_atom": {"50 K": 33, "100 K": 30, "200 K": 14, "298 K": -13, "600 K": -138, "1000 K": -363}, "vibrational_entropy_J_per_K_mol_atoms": {"50 K": 2.0, "100 K": 8.9, "200 K": 21.7, "298 K": 30.7, "600 K": 47.6, "1000 K": 60.2}, "isochoric_heat_capacity_J_per_K_mol_atoms": {"50 K": 5.3, "100 K": 14.7, "200 K": 21.5, "298 K": 23.3, "600 K": 24.5, "1000 K": 24.8}, "isochoric_specific_heat_at_298_K_J_per_g_K": 0.294, "mean_on_site_force_constant_N_per_m": {"Mg": 79, "Zr": 195, "Ni": 130, "Sb": 166}, "rms_displacement_along_one_axis_at_298_K_Å": {"Mg": 0.09, "Zr": 0.063, "Ni": 0.072, "Sb": 0.066}, "rms_displacement_along_one_axis_at_0_K_Å": {"Mg": 0.057, "Zr": 0.034, "Ni": 0.041, "Sb": 0.033}, "rms_displacement_by_axis_at_298_K_Å": {"Mg": {"c": 0.087, "perpendicular to c": 0.091}, "Zr": {"c": 0.064, "perpendicular to c": 0.063}, "Ni": {"c": 0.072, "perpendicular to c": 0.072}, "Sb": {"c": 0.066, "perpendicular to c": 0.066}}}, "structure": {"cell": {"a": 6.079, "c": 12.156}, "sites": [["Mg", "4a", 0, 0, 0], ["Zr", "4b", 0, 0, 0.5], ["Ni", "8d", 0.261, 0.25, 0.125], ["Sb", "8c", 0, 0, 0.2457]], "relaxed_in": "r²SCAN", "starting_structure": "a calculated one from the Open Quantum Materials Database"}, "ground_state": {"method": "r²SCAN", "program": "dft", "energy_above_hull_meV_per_atom": 0, "magnetic_order": "none"}, "notes_on_the_results": {"notes": ["The zone's boundary is listed only where a wave doubles the cell. The softest mode there has 57% of its kinetic energy on Sb, 21% on Ni and 16% on Zr, and moves the atoms mostly perpendicular to c.", "The spectrum has no gap wider than 6 cm⁻¹.", "The remaining notes are on the crystal's structure and ground state.", "Without spin–orbit coupling, a narrow gap in r²SCAN of a compound of Sb, Te, Hg or Tl can be too wide as well as too narrow."]}, "run_times": {"this_property": ["r²SCAN single point (12 atoms, 256 k-points): 34 s on 4 vCPUs (AMD EPYC).", "r²SCAN single point, 45 runs: from 18 s (12 atoms, 256 k-points) to 78 s (24 atoms, 128 k-points) on 16 vCPUs, summing to 40 min.", "r²SCAN DFPT permittivity and Born charges with their ground state (12 atoms, 200 k-points, further k-points of its own for the field's response): 70 s on 16 vCPUs (AMD EPYC).", "phonopy, phonon spectrum and thermal properties from given force constants (12 atoms): 3 s on 4 vCPUs (AMD EPYC).", "phonopy, phonon density of states from given force constants (12 atoms): 2 s on 4 vCPUs (AMD EPYC).", "phonopy, phonon dispersion from given force constants (12 atoms): 2 s on 4 vCPUs (AMD EPYC).", "Together these used 11 vCPU-hours."]}}